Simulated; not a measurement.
{"series": "MoO2Cl* → MoOCl* + O* on Mo₃Si(110)", "what_changes": "the layer that covers the face", "about": "These values are gathered from the members' own records, and the series may have further members that aren't given here. A pair of members is compared in the methods that have both. The methods disagree on it if two put it in opposite orders, each by more than any stated margin, and it's otherwise too close to tell if one is within that margin. Signs are counted likewise. A percentage is null where the mean size is within the margin. Agreement between methods doesn't show that they're right.", "quantities": [{"quantity": "the top above the reactants, in eV", "methods_and_checks": ["Plane-wave PAW DFT. rev-vdW-DF2 made the structures and vibrations, from starts that learned potentials proposed, and r²SCAN+rVV10, optB88-vdW and RPBE are single points on those structures. optB88-vdW is close kin to rev-vdW-DF2, so their agreement shows little. RPBE has no dispersion, so it binds large fragments too weakly, to the slab and to each other. A star marks what is adsorbed. Energies are electronic, with no zero-point energy unless they say so. PET-MAD ran with D3 dispersion. A covered cell keeps its whole layer, and no barrier to getting through that is counted. Against 15 barriers of small molecules on Ru, Rh, Ir and NiAl, derived from measurements (three are those of functionals that match molecular beams, one of them RPBE), the mean absolute error was 0.41 eV (46% of the mean size) in rev-vdW-DF2, 0.50 (55%) in r²SCAN+rVV10, 0.35 (39%) in optB88-vdW and 0.16 (18%) in RPBE. On average rev-vdW-DF2 put the 7 from the gas 0.56 eV (77%) too low, the 5 splittings on the surface 0.29 eV (31%) too low and the 3 recombinations 0.28 eV (22%) too high. In rev-vdW-DF2, 29 differences between them of over 0.2 eV (0.87 on average) were 58% off, and 86% had the right sign. So rev-vdW-DF2 missed our pass mark (0.2 eV and 25%, with differences under 50% off and 85% right in sign). RPBE met it. Trends between faces are barely tested. No measured case had a halogen, a precursor or a large ligand, or was on Mo or a silicide. That check is of clean faces. Among spectators only two values were checked, water's binding among O on Ru and CO's barrier to burning among O on Rh (with 0.44 of a layer, against the measured 0.5), and the mean absolute error was 0.18 eV (20% of the mean size) in rev-vdW-DF2, 0.33 (37%) in r²SCAN+rVV10, 0.18 (21%) in optB88-vdW and 0.27 (30%) in RPBE. These are too few for a pass."], "members": [{"member": "none", "rev-vdW-DF2": 0.81, "r²SCAN+rVV10": 0.85, "optB88-vdW": 0.8, "RPBE": 0.99}, {"member": "O*, 12 in the cell, or 8.9 a nm²", "note": "Its own record lists doubts. ", "rev-vdW-DF2": 0.6, "r²SCAN+rVV10": 0.58, "optB88-vdW": 0.64, "RPBE": 0.6}], "agreement": {"margin": 0.05, "all methods but RPBE": {"on_each_member's_sign": {"agree": 2, "disagree": 0}, "on_each_pair's_order": {"agree": 1, "disagree": 0}}, "all methods": {"on_each_member's_sign": {"agree": 2, "disagree": 0}, "on_each_pair's_order": {"agree": 1, "disagree": 0}}, "r²SCAN+rVV10 against rev-vdW-DF2": {"on_each_member's_sign": {"agree": 2, "disagree": 0}, "on_each_pair's_order": {"agree": 1, "disagree": 0}, "mean_difference": 0.01, "mean_absolute_difference_as_percent_of_the_mean_size": 4.3, "mean_absolute_difference_in_changes_between_members_as_percent_of_their_mean_size": 28.6}, "optB88-vdW against rev-vdW-DF2": {"on_each_member's_sign": {"agree": 2, "disagree": 0}, "on_each_pair's_order": {"agree": 1, "disagree": 0}, "mean_difference": 0.015, "mean_absolute_difference_as_percent_of_the_mean_size": 3.5, "mean_absolute_difference_in_changes_between_members_as_percent_of_their_mean_size": 23.8}, "RPBE against rev-vdW-DF2": {"on_each_member's_sign": {"agree": 2, "disagree": 0}, "on_each_pair's_order": {"agree": 1, "disagree": 0}, "mean_difference": 0.09, "mean_absolute_difference_as_percent_of_the_mean_size": 12.8, "mean_absolute_difference_in_changes_between_members_as_percent_of_their_mean_size": 85.7}}}]}